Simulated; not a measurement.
{"formula": "HgCdSeS", "space_group": "R3m", "property": "infrared spectrum", "method": {"name": "r²SCAN+rVV10, from the harmonic vibrations at Γ and the Born charges, with the response to a field in r²SCAN", "program": "dft", "known_error": "In our tests of r²SCAN on 200 measured infrared and Raman lines of 41 crystals, half of the frequencies were within 1.6% and nine in ten within 7%, soft ones worst, but no intensity was compared with a measurement."}, "notes": ["By symmetry, the optical modes are 3A1 + 3E, seen in both Raman and infrared spectra.", "Only a few kinds of bond are examined in naming a mode's motion, so it may also stretch others.", "The lines are at their harmonic, transverse frequencies. Stability away from Γ wasn't calculated. Intensities are areas, averaged over directions and for a mole of the formula as it's written. A relative one has the largest as 100. Brackets give the direction of the field that is absorbed. Only the main shares of the kinetic energy are given.", "The remaining notes are on the crystal's structure and ground state.", "The ground state's two gaps alone don't show whether spin–orbit coupling has inverted the bands."], "caution": "Some of these results are doubtful; see the notes after them.", "structure": {"cell": {"a": 4.239, "c": 20.782}, "sites": [["Hg", "3a", 0, 0, 0], ["Cd", "3a", 0, 0, 0.4917], ["Se", "3a", 0, 0, 0.6192], ["S", "3a", 0, 0, 0.1227]], "relaxed_in": "r²SCAN+rVV10", "starting_structure": "a calculated one from the Alexandria database"}, "values": {"infrared_active_lines": 6, "strongest_line_cm-1": null}, "ground_state": {"method": "r²SCAN+rVV10", "program": "dft", "energy_above_hull_meV_per_atom": 37, "magnetic_order": "none"}, "notes_on_the_results": {"notes": ["In r²SCAN+rVV10 the least direct gap is only 0.17 eV, under our limit of 0.3 eV, below which the response to a field may not be converged. So the spectrum's numbers are only as calculated, and none but the number of lines counts as a value.", "The second strongest line, at 234 cm⁻¹, is 99% as strong as the strongest, so a small error could make them change places.", "The Born charges, as means over directions and each element's atoms, are 2.86 for Hg, 2.31 for Cd, −2.66 for Se and −2.52 for S.", "The highest longitudinal wave lies at 272 cm⁻¹.", "Spin–orbit coupling may invert the bands, and these values, which leave it out, could then be far off.", "The remaining notes are on the crystal's structure and ground state.", "In r²SCAN+rVV10, a gap as narrow as this crystal's is often half the real one, or less."]}, "run_times": {"this_property": ["r²SCAN+rVV10 finite-difference Γ-point phonons with their ground state (4 atoms, 392 k-points): 42 s on 16 vCPUs (AMD EPYC).", "r²SCAN DFPT permittivity and Born charges with their ground state (4 atoms, 392 k-points, 1,568-point k-mesh for the density and further k-points of its own for the field's response): 65 s on 16 vCPUs (AMD EPYC).", "Together these used 29 vCPU-minutes."]}}